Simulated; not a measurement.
{"formula": "Pd7InBi2As2", "space_group": "C2/m", "property": "plasma frequency and Fermi velocity", "method": {"name": "r²SCAN", "program": "The DFT code and BoltzTraP2 26.3.1", "known_error": "In our tests on 28 metals, its plasma frequencies missed the measured ones by 13% in the median and were mostly too high, most of all in the magnets Fe and FeSn, at 1.7 and 2.6 times the measured."}, "notes": ["BoltzTraP2 interpolated the bands from 1944 irreducible k-points. The sums over the Fermi surface are at 300 K, without spin–orbit coupling. The plasma frequency is Drude's, unscreened. All electrons are taken to have one mean free path λ, which isn't calculated. Correlations that make electrons heavier are left out."], "values": {"plasma_frequency_eV": 4.12, "rms_fermi_velocity_1e5_m_per_s": 5.4, "resistivity_times_mean_free_path_1e-16_ohm_m2": 17.3, "lowest_plasma_frequency_eV": 2.41, "highest_plasma_frequency_eV": 4.78, "resistivity_times_mean_free_path_along_best_axis_1e-16_ohm_m2": 13.4, "resistivity_times_mean_free_path_along_worst_axis_1e-16_ohm_m2": 37.2}, "structure": {"cell": {"a": 5.683, "b": 5.687, "c": 14.396, "beta": 96.59}, "sites": [["Pd", "2a", 0, 0, 0], ["Pd", "4i", 0.1284, 0, 0.4136], ["Pd", "8j", 0.2085, 0.25, 0.8584], ["In", "2b", 0, 0.5, 0], ["Bi", "4i", 0.3713, 0, 0.5964], ["As", "4i", 0.0706, 0, 0.2409]], "relaxed_in": "r²SCAN", "starting_structure": "a calculated one from the Alexandria database"}, "ground_state": {"method": "r²SCAN", "program": "dft", "energy_above_hull_meV_per_atom": 76, "magnetic_order": "none"}, "notes_on_the_results": {"notes": ["The plasma frequency is 4.78 eV along b, 4.71 at 4° from a and 2.41 at 4° from the normal to the ab plane, with a root mean square of 4.12. On their own k-mesh, these sums have 0.43 states per eV and atom at the Fermi level.", "The resistivity times λ is 13.4 × 10⁻¹⁶ Ω m² along b, 14.0 at 9° from a and 37.2 at 9° from the normal to the ab plane, with a harmonic mean of 17.3."]}, "run_times": {"this_property": ["r²SCAN single point with band energies, 9 runs (12 atoms, 196 k-points): from 14 s (bands at 113 k-points) to 56 s (bands at 689 k-points) on 16 vCPUs, summing to 4.2 min.", "BoltzTraP2, band interpolation and Boltzmann transport, 4 runs (12 atoms, 10 bands): from 4 s (113 irreducible k-points) to 26 s (1,944 irreducible k-points) on 4 vCPUs (Intel Xeon), summing to 40 s.", "Together these used 71 vCPU-minutes."]}}